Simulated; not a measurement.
{"formula": "Pd3Pt3Ga2", "space_group": "Pmmm", "property": "Bader charges", "method": {"name": "r²SCAN, with Bader's analysis of the density", "program": "our DFT code", "known_error": "In our tests on over 100 crystals, our DFT code's and VASP's mean charges of an element differed by 0.01 e in the median, and by about 0.3 e at most, in perchlorates, where our DFT code's match a calculation with all the electrons."}, "notes": ["Sites are numbered by element in the order of the structure's list, and are given only where an element's atoms differ by 0.05 e or more.", "A Bader charge is not an oxidation state: in a salt it's usually smaller, and in an alloy it also counts how the atoms share the space.", "Our own script averages the atoms' charges, and gives any maximum of the density on a bond between two like atoms of a non-metal or metalloid to those atoms.", "Electrons between the atoms, as in an electride, count as an atom's unless the density has a maximum there.", "The values leave out spin–orbit coupling."], "values": {"mean_charges_e": {"Pd": -0.12, "Pt": -0.46, "Ga": 0.86}, "charges_of_unlike_sites_e": {"Pd1": -0.14, "Pd2": -0.06, "Pd3": -0.15, "Pt1": -0.42, "Pt2": -0.48}, "mean_basin_volumes_Å3": {"Pd": 14.8, "Pt": 17.3, "Ga": 11.0}}, "structure": {"cell": {"a": 3.868, "b": 3.901, "c": 7.839}, "sites": [["Pd", "1a", 0, 0, 0], ["Pd", "1c", 0, 0, 0.5], ["Pd", "1f", 0.5, 0.5, 0], ["Pt", "1h", 0.5, 0.5, 0.5], ["Pt", "2s", 0.5, 0, 0.2499], ["Ga", "2r", 0, 0.5, 0.2482]], "relaxed_in": "r²SCAN", "starting_structure": "a calculated one from the Alexandria database"}, "ground_state": {"method": "r²SCAN", "program": "our DFT code", "energy_above_hull_meV_per_atom": 41, "magnetic_order": "none"}, "run_times": {"this_property": ["Our DFT code, r²SCAN single point with Bader charges (8 atoms, 800 k-points): 41 s on 4 vCPUs (AMD EPYC)."]}}